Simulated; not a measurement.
{"formula": "CrSeS", "space_group": "P6_3mc", "property": "phonon spectrum", "method": {"name": "harmonic phonons by finite displacements in r²SCAN+rVV10", "program": "The DFT code for the forces and phonopy 4.13 for the interpolation, with our own scripts for the force constants and sums", "known_error": "In our tests of r²SCAN on magnetic insulators, mostly with a U, the highest optical frequency at Γ, without any longitudinal shift, was typically 1% from the measured one and at worst 35% (17 crystals), and the entropy, which lacks the spins' part, up to 22% too low (4)."}, "notes": ["The force constants are from frozen waves at 12 distinct wavevectors, on a superlattice that is at least 11 Å across.", "In its magnetic state the force constants repeat in a cell 2 times the primitive one, in which modes are counted.", "The LO–TO splitting is from Born charges and ε∞ found by perturbation theory with PBEsol+U, on the crystal as relaxed in PBEsol+U, with a U of 2.8 eV on Cr, so the longitudinal modes and the highest frequency are less sure than the rest.", "The modes are counted in a larger cell than the crystal's primitive one, and each wave holds several of the crystal's own. So Γ, the zone's boundary and a wave that doubles the cell are here the larger cell's, and no frequency counts as the crystal's value at one of those.", "The sums over the modes are given whether or not the crystal survives to each temperature, and leave out anharmonicity, thermal expansion and the spins' part.", "An instability between the calculated wavevectors could be missed, as could a weak one to a uniform strain.", "The Debye temperature is that of a Debye spectrum with the same mean frequency, and can lie far from the usual one, which rests on the sound waves.", "The dispersion's lines are in the reciprocal axes of the conventional cell, and run from Γ up to the wave that doubles the cell in which modes are counted, so each point also has the modes that are folded onto it. A point with * is interpolated, which is least sure for the lowest branches, and can make a real mode imaginary. At ζ = 0 the longitudinal modes have their shift for that direction. The moments make some equivalent directions unlike. Each line is only one of those, and its indices don't say which.", "Wavevectors q are in the reciprocal axes of the conventional cell.", "The remaining notes are on the crystal's structure and ground state.", "Without a U, the gap in r²SCAN+rVV10 of a compound with moments on an open d shell can be several times too narrow.", "r²SCAN+rVV10 can choose the wrong magnetic order, or give one to a crystal that really has none."], "caution": "Some of these results are doubtful; see the notes after them.", "values": {"has_imaginary_modes": false, "highest_frequency_cm-1": 414, "dispersion_in_the_larger_cell_cm-1": {"(ζ, 0, 0)": {"ζ = 0": [0, 0, 0, 24, 24, 49, 127, 130, 135, 143, 168, 168, 173, 175, 177, 180, 204, 207, 219, 221, 247, 254, 260, 261, 328, 328, 339, 340, 344, 344, 358, 358, 378, 379, 412, 414], "ζ = 1/4*": [71, 81, 89, 93, 125, 127, 136, 138, 141, 142, 157, 160, 187, 188, 209, 213, 217, 220, 226, 227, 241, 242, 249, 249, 327, 328, 337, 338, 342, 343, 351, 352, 365, 365, 387, 388], "ζ = 1/2": [123, 123, 127, 127, 140, 140, 147, 147, 167, 167, 168, 168, 203, 203, 205, 205, 223, 223, 225, 225, 253, 253, 255, 255, 328, 328, 328, 328, 341, 341, 342, 342, 367, 367, 369, 369]}, "(ζ, ζ, 0)": {"ζ = 0": [0, 0, 0, 24, 24, 49, 127, 130, 135, 143, 168, 168, 173, 175, 177, 179, 204, 207, 219, 221, 247, 254, 260, 261, 328, 328, 339, 340, 344, 345, 358, 358, 378, 379, 412, 414], "ζ = 1/3*": [87, 89, 104, 106, 136, 140, 141, 146, 150, 152, 156, 158, 195, 195, 208, 212, 225, 227, 229, 229, 241, 242, 251, 252, 319, 319, 330, 331, 344, 344, 350, 350, 359, 359, 381, 381], "ζ = 1/2": [123, 123, 127, 127, 140, 140, 147, 147, 167, 167, 168, 168, 203, 203, 205, 205, 223, 223, 225, 225, 253, 253, 255, 255, 328, 328, 328, 328, 341, 341, 342, 342, 367, 367, 369, 369]}, "(0, 0, ζ)": {"ζ = 0": [0, 0, 0, 24, 24, 49, 127, 130, 135, 143, 168, 168, 173, 175, 177, 179, 204, 207, 219, 221, 247, 255, 260, 261, 328, 328, 339, 340, 344, 344, 358, 358, 378, 379, 412, 414], "ζ = 1/4*": [9, 9, 18, 22, 22, 45, 128, 130, 136, 142, 168, 168, 173, 175, 178, 179, 205, 206, 219, 221, 248, 254, 260, 261, 328, 328, 339, 340, 344, 344, 358, 358, 378, 379, 413, 414], "ζ = 1/2": [17, 17, 17, 17, 34, 34, 129, 129, 139, 139, 168, 168, 174, 174, 178, 178, 206, 206, 220, 220, 251, 251, 260, 260, 328, 328, 339, 339, 344, 344, 358, 358, 378, 378, 413, 413]}}, "density_of_states": {"bin_width_cm-1": 25, "percent_of_modes": [0, 2, 3, 4, 7, 10, 8, 6, 13, 10, 4, 0, 2, 17, 9, 4, 1]}, "mean_frequency_cm-1": 232, "mean_frequency_by_element_cm-1": {"Cr": 261, "Se": 160, "S": 274}, "debye_temperature_of_the_mean_frequency_K": 444, "widest_gap_cm-1": 58, "branch_groups": [{"branches": 20, "range_cm-1": [0, 233], "kinetic_energy_percent": {"Se": 52, "Cr": 25, "S": 23}}, {"branches": 4, "range_cm-1": [240, 261], "kinetic_energy_percent": {"S": 41, "Se": 30, "Cr": 29}}, {"branches": 12, "range_cm-1": [319, 414], "kinetic_energy_percent": {"Cr": 49, "S": 48}}], "zero_point_energy_meV_per_atom": 43.1, "vibrational_free_energy_meV_per_atom": {"50 K": 43, "100 K": 40, "200 K": 27, "298 K": 4, "600 K": -107, "1000 K": -313}, "vibrational_entropy_J_per_K_mol_atoms": {"50 K": 1.9, "100 K": 7.2, "200 K": 18.1, "298 K": 26.5, "600 K": 42.9, "1000 K": 55.4}, "isochoric_heat_capacity_J_per_K_mol_atoms": {"50 K": 4.2, "100 K": 11.6, "200 K": 19.5, "298 K": 22.2, "600 K": 24.2, "1000 K": 24.7}, "isochoric_specific_heat_at_298_K_J_per_g_K": 0.408, "mean_on_site_force_constant_N_per_m": {"Cr": 240, "Se": 138, "S": 156}, "rms_displacement_along_one_axis_at_298_K_Å": {"Cr": 0.084, "Se": 0.09, "S": 0.091}, "rms_displacement_along_one_axis_at_0_K_Å": {"Cr": 0.041, "Se": 0.041, "S": 0.049}, "rms_displacement_by_axis_at_298_K_Å": {"Cr": {"c": 0.099, "perpendicular to c": 0.076}, "Se": {"c": 0.097, "perpendicular to c": 0.087}, "S": {"c": 0.098, "perpendicular to c": 0.087}}}, "structure": {"cell": {"a": 3.214, "c": 12.488}, "sites": [["Cr", "2a", 0, 0, 0], ["Se", "2b", "1/3", "2/3", 0.1298], ["S", "2b", "1/3", "2/3", 0.8878]], "relaxed_in": "r²SCAN+rVV10", "starting_structure": "a calculated one from the Open Quantum Materials Database"}, "ground_state": {"method": "r²SCAN+rVV10", "program": "dft", "energy_above_hull_meV_per_atom": 202, "magnetic_order": "antiferromagnetic", "kind_of_order_is_decided_in_this_method": false}, "notes_on_the_results": {"notes": ["At Γ the optical modes are at 24, 24, 49, 127, 130, 135, 143, 168, 168, 173, 175, 177, 179, 204, 207, 219, 221, 247, 254, 260, 261, 328, 328, 339, 340, 344, 344, 358, 358, 378, 379, 412 and 414 cm⁻¹. That is without the field of a longitudinal wave, which raises no mode above the highest.", "On the zone's boundary, where a wave doubles the cell, the lowest mode at each point is 17 cm⁻¹ at q = (0, 0, 1/2), 69 cm⁻¹ at q = (1/4, 0, 0), 74 cm⁻¹ at q = (1/4, 0, 1/2), 123 cm⁻¹ at q = (1/2, 0, 0), 125 cm⁻¹ at q = (1/2, 0, 1/2), 125 cm⁻¹ at q = (1/4, 1/4, 0) and 126 cm⁻¹ at q = (1/4, 1/4, 1/2). The softest has 49% of its kinetic energy on Se, 32% on Cr and 19% on S, and moves the atoms mostly perpendicular to c.", "The displacements are rough, since they rest on long waves that slide layers, chains or molecules past one another.", "The forces are those of its calculated antiferromagnetic order at 0 K.", "The remaining notes are on the crystal's structure and ground state.", "The magnetic order is undecided, since the states that were compared may fill their orbitals differently.", "In its magnetic order, a distortion strains the crystal by up to 0.6%, which is averaged out in the structure that is given."]}, "run_times": {"this_property": ["r²SCAN+rVV10 single point, 119 runs (spin-polarised): from 48 s (24 atoms, 128 k-points) to 8.0 min (48 atoms, 64 k-points) on 16 vCPUs, summing to 4.8 h.", "PBEsol+U single point, 10 runs (24 atoms, spin-polarised): from 13 s (12 k-points, light settings) to 36 s (24 k-points) on 4 vCPUs (AMD EPYC), summing to 3.8 min.", "PBEsol+U single point (24 atoms, 96 k-points, spin-polarised): 23 s on 16 vCPUs (AMD EPYC).", "PBEsol+U search for the lowest filling of the orbitals, 2 runs (24 atoms, 8 k-points, spin-polarised, light settings): 22 to 24 s each on 4 vCPUs (AMD EPYC).", "PBEsol+U relaxation, 2 runs (24 atoms, spin-polarised): 34 s (80 k-points, 4 steps) and 41 s (48 k-points, 8 steps) on 16 vCPUs (AMD EPYC).", "PBEsol+U single point with band energies, 2 runs (24 atoms, 80 k-points, spin-polarised): 37 s (bands at 28 k-points) and 81 s (bands at 88 k-points) on 16 vCPUs (AMD EPYC).", "PBEsol+U DFPT permittivity and Born charges with their ground state (24 atoms, 80 k-points, 320-point k-mesh for the density and further k-points of its own for the field's response, spin-polarised): 17 min on 32 vCPUs (Intel Xeon).", "phonopy, phonon spectrum and thermal properties from given force constants (12 atoms): 5 s on 4 vCPUs (Intel Xeon).", "phonopy, phonon density of states from given force constants (12 atoms): 3 s on 4 vCPUs (AMD EPYC).", "phonopy, phonon dispersion from given force constants (12 atoms): 2 s on 4 vCPUs (AMD EPYC).", "Together these used 87 vCPU-hours."]}}